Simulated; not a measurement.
{"formula": "Ti5VGa2", "space_group": "P-4m2", "property": "orbital make-up of the electronic states", "method": {"name": "r²SCAN, with Löwdin's projections of the states", "program": "our DFT code", "known_error": "In our tests on 61 crystals, our DFT code and VASP agreed within 0.05 eV on a centre and 1 point on a share nine times in ten, but another choice of orbitals often changes a share by 10 to 60% of itself, and typically moves a centre by 0.1 eV, or by 0.3 for an early metal's d and 0.7 for a metal's p."}, "notes": ["Our DFT code projects the states on free atoms' orbitals, made orthogonal by Löwdin's method, and our own script averages over energy, so counts and shares are approximate.", "A shell's centre is the mean energy of the middle 80% of its filled states, over all its element's atoms, and its marks are the means around their 10% and 90% points. Its count includes its share of the bonds, so a formally empty shell has one too.", "Energies are from the Fermi level, and states are counted down to −17 eV. A shell may have gaps between its marks, so its centre is a mean and needn't be a level. Weight in a distant band can pull a mark far out, and the centre too.", "Densities of states are of both spins, and are converged to about 5%, except beside narrow peaks and in dips. Those at the Fermi level are averaged over about 0.1 eV, so beside a steep edge they take in its tail.", "The rest of the states lies in shells that aren't named, such as most elements' outer s, or in no orbital, as between the atoms. Most metals' empty p shells aren't projected on, so their neighbours' counts and shares take in part of that weight.", "The remaining notes are on the crystal's structure and ground state.", "r²SCAN can give a metal moments that are too large, or that the real one lacks, and can choose the wrong order."], "caution": "The crystal's structure or ground state is in some doubt; see the notes after the results.", "structure": {"cell": {"a": 5.029, "c": 5.028}, "sites": [["Ti", "1a", 0, 0, 0], ["Ti", "4k", 0.2485, 0.5, 0.2559], ["V", "1d", 0, 0, 0.5], ["Ga", "2g", 0, 0.5, 0.7502]], "relaxed_in": "r²SCAN", "starting_structure": "a calculated one from the Open Quantum Materials Database"}, "values": {"filled_shells": {"Ti 3d": {"electrons_per_atom": 2.9, "centre_eV": -1.38, "lower_mark_eV": -3.4, "upper_mark_eV": -0.3}, "V 3d": {"electrons_per_atom": 3.9, "centre_eV": -1.35, "lower_mark_eV": -2.9, "upper_mark_eV": -0.4}, "Ga 4s": {"electrons_per_atom": 1.2, "centre_eV": -7.05, "lower_mark_eV": -8.0, "upper_mark_eV": -4.6}, "Ga 4p": {"electrons_per_atom": 2.8, "centre_eV": -2.57, "lower_mark_eV": -4.2, "upper_mark_eV": -1.0}}, "states_at_the_fermi_level_per_eV_per_atom": 1.0, "mean_states_per_eV_per_atom_in_ranges_from_the_fermi_level": {"−1.5 to 0 eV": 1.12, "−0.3 to 0 eV": 0.81, "0 to 0.3 eV": 1.18, "0 to 1.5 eV": 0.95}, "shares_at_the_fermi_level_percent": {"Ti 3d": 72, "V 3d": 13, "Ga 4p": 7, "the rest": 7}, "states_at_the_fermi_level_per_eV_per_atom_of_its_element": {"Ti 3d": 1.16, "V 3d": 1.07, "Ga 4s": 0.019, "Ga 4p": 0.26}}, "ground_state": {"method": "r²SCAN", "program": "our DFT code", "energy_above_hull_meV_per_atom": 33, "magnetic_order": "antiferromagnetic"}, "notes_on_the_results": {"notes": ["Within 1.5 eV of the Fermi level the density of states, per eV and atom and averaged over about 0.1 eV, is highest (1.63) at −1.40 eV. It stays above half of that from −2.03 to −0.28 eV, which reaches beyond those 1.5 eV. Within 1.5 eV of the Fermi level it is lowest (0.44) at +1.05 eV.", "The remaining notes are on the crystal's structure and ground state.", "In its magnetic order, a distortion strains the crystal by up to 0.4%, which is averaged out in the structure that is given."]}, "run_times": {"this_property": ["Our DFT code, r²SCAN single point with density of states (16 atoms, 196 k-points, 1,183-point k-mesh for the density of states, spin-polarised): 3.8 min on 16 vCPUs (AMD EPYC)."]}}